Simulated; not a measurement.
{"formula": "Ag3SbO4", "space_group": "P4_122", "property": "phonon spectrum", "method": {"name": "harmonic phonons by finite displacements in r²SCAN", "program": "Our DFT code for the forces and phonopy 4.13 for the interpolation, with our own scripts for the force constants and sums", "known_error": "In our tests of r²SCAN, 11 of 136 crystals with a measured structure had an imaginary mode, and in 7 crystals whose lowest mode was at 20i to 73i cm⁻¹, VASP's lay within 9 cm⁻¹ of it."}, "notes": ["The force constants are from frozen waves at 6 distinct wavevectors, on a superlattice that is at least 14 Å across. The softest waves were calculated again with more k-points.", "The zone's boundary is listed only where a wave doubles the cell.", "The dispersion's lines are in the reciprocal axes of the conventional cell, and run from Γ up to the wave that doubles the primitive cell. A point with * is interpolated, which is least sure for the lowest branches, and can make a real mode imaginary. Without the LO–TO splitting, its longitudinal modes may be too low at ζ = 0, and any interpolated point is less sure. Only the lowest and the highest modes are listed, and … stands for the rest.", "A negative frequency is an imaginary one.", "The values leave out spin–orbit coupling.", "The remaining notes are on the crystal's structure and ground state.", "r²SCAN puts Cu's and Ag's filled d levels too high, so such a compound's gap is typically 0.8 to 1.5 eV too narrow, and can close."], "caution": "Some of these results are doubtful; see the notes after them.", "structure": {"cell": {"a": 7.15, "c": 8.735}, "sites": [["Ag", "4a", 0, 0.1804, 0], ["Ag", "4a", 0, 0.7374, 0], ["Ag", "4b", 0.5, 0.7992, 0], ["Sb", "4b", 0.5, 0.2791, 0], ["O", "8d", 0.0866, 0.3047, 0.7337], ["O", "8d", 0.3042, 0.4842, 0.9799]], "relaxed_in": "r²SCAN", "starting_structure": "a calculated one from the Materials Project"}, "values": {"has_imaginary_modes": true, "most_imaginary_frequency_cm-1": -23, "most_imaginary_at": "Γ", "highest_frequency_cm-1": 635, "optical_frequencies_at_gamma_cm-1": [-23, -16, 6, 6, 30, 30, 30, 34, 41, 48, 48, 49, 56, 56, 56, 59, 60, 60, 64, 66, 66, 72, 75, 75, 82, 86, 88, 89, 94, 94, 107, 107, 129, 129, 140, 140, 141, 158, 160, 160, 169, 183, 191, 191, 192, 226, 241, 241, 259, 285, 288, 288, 291, 298, 298, 298, 301, 330, 346, 346, 348, 363, 382, 382, 385, 410, 426, 426, 433, 461, 467, 467, 475, 496, 506, 506, 524, 524, 543, 551, 551, 559, 559, 565, 576, 585, 587, 587, 602, 624, 627, 632, 632], "frequencies_at_zone_boundary_cm-1": {"Z": [-18, -18, -5, -5, 26, 26, 31, 31, 41, 41, 41, 41, 49, 49, 54, 54, 61, 61, 64, 64, 66, 66, 76, 76, 81, 81, 82, 82, 86, 86, 92, 92, 100, 100, 106, 106, 118, 118, 134, 134, 157, 157, 167, 167, 187, 187, 208, 208, 210, 210, 274, 274, 275, 275, 285, 285, 296, 296, 312, 312, 338, 338, 358, 358, 371, 371, 372, 372, 429, 429, 435, 435, 464, 464, 472, 472, 507, 507, 514, 514, 548, 548, 556, 556, 565, 565, 568, 568, 584, 584, 596, 596, 628, 628, 631, 631], "X": [-13, -8, 7, 24, 26, 28, 29, 30, 33, 44, 44, 46, 50, 52, 53, 55, 60, 62, 65, 68, 68, 73, 74, 75, 82, 83, 84, 88, 89, 97, 98, 102, 102, 104, 105, 114, 120, 128, 147, 150, 154, 157, 159, 162, 173, 178, 186, 207, 214, 231, 241, 260, 265, 268, 283, 289, 293, 303, 303, 308, 342, 345, 356, 368, 368, 372, 383, 390, 419, 424, 432, 432, 459, 469, 475, 479, 494, 507, 509, 512, 520, 548, 551, 557, 562, 566, 578, 583, 588, 588, 602, 606, 624, 628, 630, 632], "R": [-7, -7, 19, 19, 24, 24, 31, 31, 41, 41, 47, 47, 51, 51, 54, 54, 55, 55, 64, 64, 72, 72, 75, 75, 81, 81, 87, 87, 89, 89, 101, 101, 107, 107, 114, 114, 133, 133, 143, 143, 148, 148, 165, 165, 168, 168, 202, 202, 210, 210, 259, 259, 276, 276, 285, 285, 291, 291, 308, 308, 340, 340, 353, 353, 371, 371, 386, 386, 418, 418, 442, 442, 462, 462, 474, 474, 502, 502, 507, 507, 539, 539, 558, 558, 567, 567, 580, 580, 588, 588, 598, 598, 628, 628, 631, 631], "A": [-6, -6, 20, 20, 24, 24, 39, 39, 39, 39, 46, 46, 49, 49, 52, 52, 57, 57, 59, 59, 74, 74, 81, 81, 87, 87, 92, 92, 94, 94, 103, 103, 114, 114, 118, 118, 139, 139, 152, 152, 156, 156, 166, 166, 167, 167, 191, 191, 199, 199, 250, 250, 264, 264, 277, 277, 290, 290, 303, 303, 343, 343, 354, 354, 384, 384, 387, 387, 414, 414, 444, 444, 461, 461, 478, 478, 504, 504, 518, 518, 538, 538, 555, 555, 557, 557, 586, 586, 589, 589, 596, 596, 628, 628, 628, 628], "M": [14, 14, 15, 27, 27, 32, 33, 39, 42, 45, 51, 52, 52, 54, 55, 55, 61, 71, 73, 73, 74, 74, 78, 80, 84, 89, 89, 94, 94, 96, 104, 104, 104, 105, 109, 113, 128, 135, 135, 145, 145, 157, 159, 176, 176, 183, 183, 191, 200, 227, 227, 254, 264, 264, 264, 279, 279, 308, 308, 312, 339, 347, 347, 369, 377, 380, 380, 398, 426, 426, 428, 432, 449, 483, 486, 486, 494, 510, 510, 510, 527, 547, 552, 552, 557, 569, 569, 587, 587, 587, 601, 603, 625, 625, 629, 632]}, "dispersion_cm-1": {"(ζ, 0, 0)": {"ζ = 0": [-23, -16, 0, 0, 0, 6, 6, 30, 30, 30, 34, 41, 48, 48, 49, 56, 56, 56, 59, 60, 60, 64, "…", 587, 587, 602, 624, 627, 632, 632], "ζ = 1/4*": [-18, -11, 6, 14, 21, 22, 28, 29, 32, 42, 42, 47, 48, 48, 51, "…", 602, 626, 627, 631, 635], "ζ = 1/2": [-13, -8, 7, 24, 26, 28, 29, 29, 33, 44, 44, 46, 50, 52, 53, 55, "…", 606, 624, 628, 630, 632]}, "(ζ, ζ, 0)": {"ζ = 0": [-23, -16, 0, 0, 0, 6, 6, 30, 30, 30, 34, 41, 48, 48, 49, 56, 56, 56, 59, 60, 60, 64, "…", 587, 587, 602, 624, 627, 632, 632], "ζ = 1/4*": [-14, 8, 18, 24, 25, 29, 30, 31, 39, 44, 47, 48, 48, 50, 52, "…", 602, 626, 627, 631, 635], "ζ = 1/2": [14, 14, 15, 27, 27, 31, 33, 39, 42, 45, 51, 52, 52, 54, 55, 55, 61, 71, 73, 73, "…", 601, 603, 625, 625, 629, 632]}, "(0, 0, ζ)": {"ζ = 0": [-23, -16, 0, 0, 0, 6, 6, 30, 30, 30, 34, 41, 48, 48, 49, 56, 56, 56, 59, 60, 60, 64, "…", 587, 587, 602, 624, 627, 632, 632], "ζ = 1/4*": [-22, -13, -11, 6, 20, 25, 28, 28, 34, 36, 38, 45, 48, 49, 51, "…", 601, 626, 627, 629, 635], "ζ = 1/2": [-18, -18, -5, -5, 26, 26, 31, 31, 41, 41, 41, 41, 49, 49, 54, 54, 61, 61, 64, 64, 66, 66, 76, 76, 81, 81, 82, 82, 86, 86, "…", 568, 568, 584, 584, 596, 596, 628, 628, 631, 631]}}, "density_of_states": {"bin_width_cm-1": 40, "percent_of_modes": [8, 17, 12, 6, 6, 3, 5, 6, 4, 5, 4, 4, 5, 4, 7, 5], "percent_imaginary": 1.3}, "mean_frequency_cm-1": null, "zero_point_energy_meV_per_atom": null, "vibrational_entropy_J_per_K_mol_atoms": null, "isochoric_heat_capacity_J_per_K_mol_atoms": null}, "ground_state": {"method": "r²SCAN", "program": "our DFT code", "energy_above_hull_meV_per_atom": 6, "magnetic_order": "none"}, "notes_on_the_results": {"notes": ["With so small a gap the electrons are smeared by 0.15 eV, as a metal's are, which can put some of them across it.", "The band gap in r²SCAN is too small for Born charges, so the LO–TO splitting is left out near Γ, and the top of each band of modes may be too low. So may the highest frequency, and any gap between the bands may be too wide or not be real.", "There are imaginary modes at 5 of the 6 wavevectors that were calculated. The lowest calculated mode is 23i cm⁻¹ at Γ. It has 91% of its kinetic energy on Ag, and moves the atoms mostly perpendicular to c. Ag moves furthest. So the crystal would probably distort at 0 K, unless zero-point motion prevents it. Heat can make such a structure stable, which harmonic phonons can't show.", "The sums over the modes don't count as values, since they need every mode to be real. With every imaginary mode, which is 1.3% of all, taken as a real one of the same size, the sums over the zone give a mean frequency of 263 cm⁻¹, a zero-point energy of 49.0 meV per atom, and at 298 K an entropy of 32.2 and a heat capacity of 20.9 J/(K·mol of atoms). The lowest gap in the spectrum runs from 313 to 330 cm⁻¹."]}, "run_times": {"this_property": ["Our DFT code, r²SCAN single point, 230 runs: from 34 s (32 atoms, 128 k-points) to 10 min (64 atoms, 128 k-points) on 16 vCPUs (AMD EPYC), summing to 19 h.", "phonopy, phonon spectrum and thermal properties from given force constants (32 atoms): 2 s on 4 vCPUs (AMD EPYC).", "phonopy, phonon density of states from given force constants (32 atoms): 2 s on 4 vCPUs (AMD EPYC).", "phonopy, phonon dispersion from given force constants (32 atoms): 2 s on 4 vCPUs (AMD EPYC).", "Together these used 296 vCPU-hours."]}}